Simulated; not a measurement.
{"formula": "Zr5S8", "space_group": "C2/m", "property": "electric field gradients and quadrupole couplings", "method": {"name": "r²SCAN", "program": "dft", "known_error": "In our tests on 74 crystals, 83 quadrupole couplings of various elements lay typically 10% from the measured ones, and within 25% four times in five, though small ones can be far off."}, "notes": ["The gradients are for atoms at rest. Vzz is the tensor's principal value of largest size. A coupling is the size of eQVzz/h, for the isotope's tabulated quadrupole moment Q (Stone, IAEA, INDC(NDS)-0833, 2021). A site's number counts its element's sites in the structure's order."], "caution": "Some of these results are doubtful; see the notes after them.", "values": {"sites": {"Zr1": {"Vzz_1e21_V_per_m2": -11.2, "asymmetry": 0.07, "isotope": "91Zr", "quadrupole_coupling_size_MHz": 47.6, "highest_NQR_line_MHz": 14.3}, "Zr2": {"Vzz_1e21_V_per_m2": -3.04, "asymmetry": 0.87, "isotope": "91Zr", "quadrupole_coupling_size_MHz": 12.9, "highest_NQR_line_MHz": 3.49}, "Zr3": {"Vzz_1e21_V_per_m2": -6.36, "asymmetry": 0.22, "isotope": "91Zr", "quadrupole_coupling_size_MHz": 27.1, "highest_NQR_line_MHz": 8.04}, "S1": {"Vzz_1e21_V_per_m2": -1.48, "asymmetry": 0.81, "Vzz_axis": "along b", "isotope": "33S", "quadrupole_coupling_size_MHz": 2.49, "highest_NQR_line_MHz": 1.37}, "S2": {"Vzz_1e21_V_per_m2": -0.37, "asymmetry": 0.29, "Vzz_axis": "towards a neighbouring Zr", "isotope": "33S", "quadrupole_coupling_size_MHz": 0.627, "highest_NQR_line_MHz": 0.318}, "S3": {"Vzz_1e21_V_per_m2": -1.28, "asymmetry": 0.68, "Vzz_axis": "at 84° to its shortest bond (to Zr)", "isotope": "33S", "quadrupole_coupling_size_MHz": 2.15, "highest_NQR_line_MHz": 1.16}}}, "structure": {"cell": {"a": 12.282, "b": 7.298, "c": 8.734, "beta": 133.92}, "sites": [["Zr", "2a", 0, 0, 0], ["Zr", "4h", 0, 0.2601, 0.5], ["Zr", "4i", 0.2583, 0, 0.007], ["S", "4i", 0.0353, 0, 0.3301], ["S", "4i", 0.4581, 0, 0.6645], ["S", "8j", 0.2086, 0.2469, 0.1703]], "relaxed_in": "r²SCAN", "starting_structure": "a guess, made by putting other elements into another crystal's structure, and relaxing or resizing it with learned potentials"}, "ground_state": {"method": "r²SCAN", "program": "dft", "energy_above_hull_meV_per_atom": 35, "magnetic_order": "none"}, "notes_on_the_results": {"notes": ["At S2, a coarser mesh of k-points changes the gradient by 7%.", "By Löwdin's projections, S1's p orbital along the axis of Vzz holds 1.59 electrons, and the two across it 1.56 each on average; S2's p orbital along the axis of Vzz holds 1.55 electrons, and the two across it 1.53 each on average; S3's p orbital along the axis of Vzz holds 1.57 electrons, and the two across it 1.55 each on average. These counts move charge from anions to cations, so they compare only between sites with like neighbours, and to about 0.03 electron. In our tests an imbalance of under 0.2 electron followed the gradient poorly.", "At Zr1, Zr2 and Zr3, a coarser mesh of k-points may change the gradient by up to a quarter, or by 0.04 × 10²¹ V/m² where it is small.", "Where the asymmetry is near 1, Vzz's sign and axis say little.", "The remaining notes are on the crystal's structure and ground state.", "The crystal lies 35 meV per atom above another structure of this formula, one built by analogy with a form of ScZr₄S₈, in space group R-3m."]}, "run_times": {"this_property": ["r²SCAN single point with electric field gradients, 2 runs (13 atoms): 11 s (7×7×7 k-mesh) and 18 s (9×9×9 k-mesh) on 16 vCPUs (AMD EPYC).", "r²SCAN single point (13 atoms, 7×7×7 k-mesh): 20 s on 16 vCPUs (AMD EPYC).", "Together these used 13 vCPU-minutes."]}}